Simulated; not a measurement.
{"formula": "AgBr", "space_group": "Fm-3m", "property": "the optical frequencies, with the atoms that move in each", "method": {"name": "lattice dynamics at Γ, starting from the crystal as relaxed in vdW-DF2", "program": "VASP 6.6.1", "run_in": "vdW-DF2", "as_run": ["VASP calculated the vibrations at Γ from displacements in vdW-DF2, for the relaxed crystal."], "in_general": "The harmonic frequencies at the zone centre of the primitive cell are calculated in the ground state's own method and magnetic order, for a metal or an insulator. They leave out the longitudinal shift, anharmonicity and the rest of the zone, so they can't show that a crystal is stable. Against 15 or more crystals' measurements, r²SCAN's and HSE06's highest frequency was typically 2 or 3% off, more if soft. Our DFT code gives the force constants, or VASP the forces on displaced atoms, from which our own scripts take them. The scripts impose the crystal's symmetry and the acoustic sum rule, and find the modes."}, "notes": ["VASP calculated the vibrations at Γ from displacements in vdW-DF2, for the relaxed crystal."], "structure": {"cell": {"a": 6.04}, "sites": [["Ag", "4a", 0, 0, 0], ["Br", "4b", 0.5, 0.5, 0.5]], "relaxed_in": "vdW-DF2", "starting_structure": "a measured one from the Crystallography Open Database"}, "values": {"lowest_optical_vibration_at_Γ_in_cm⁻¹": 68, "highest_vibration_at_Γ_without_the_longitudinal_shift_in_cm⁻¹": 68}, "notes_on_the_results": {"notes": ["Optical vibrations at Γ in cm⁻¹: 68 (×3). Its kinetic energy is 57% Br and 43% Ag. In a polar crystal these are the transverse frequencies.", "Each element's frequency in cm⁻¹, if one of its atoms moved in every primitive cell, all in step, with the other atoms held, as a root mean square over sites and directions: Ag 44 and Br 52. The root mean square of all the frequencies at Γ, with the three acoustic ones as zero, is 48 cm⁻¹."]}, "run_times": {"this_calculation": ["VASP, vdW-DF2 forces in one displaced cell for Γ phonons, 2 runs (2 atoms, 7×7×7 k-mesh): 33 to 56 s each on 16 vCPUs."]}}